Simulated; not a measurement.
{"formula": "PuOsB4", "space_group": "Cmmm", "property": "surface energy and work function", "of": {"face": "(2 2 1)", "termination": "2 B, with B at 0.14 Å beneath it as cut"}, "method": {"name": "r²SCAN on a slab", "program": "dft", "known_error": "In our r²SCAN tests on four faces of Fe and Ni, work functions were 0.25 to 1.0 eV too low, and Fe's mean surface energy matched measurement; other magnets' are untested."}, "notes": ["The slab was started in the crystal's magnetic order, and no other was tried at the face.", "Its f electrons can settle in other orbitals than the crystal's, which isn't checked directly. In our tests that moved a metal's surface energy by about 0.1 J/m², and made an oxide's far too high.", "The surface stress is rough: in our test on one face of a metal, it went from 0.8 to 1.9 N/m with the mesh and the thickness.", "The moments are sizes, for each element's outermost atoms, however deep those lie. Each is within a sphere whose radius is about 0.4 of its atom's shortest bond, so a change in that bond at the face changes the value by that alone.", "The cut breaks 25.4 Pu–B (2.65 to 2.76 Å), 18.2 Os–B (2.26 to 2.40 Å), 7.3 B–B (1.75 to 1.88 Å), 7.3 Pu–Os (2.99 to 3.15 Å), 3.6 Pu–Pu (3.55 Å) and 1.8 Os–Os (2.74 Å) bonds per nm², for the two new faces together.", "The slab is bare and stoichiometric. A learned potential (PET-OMat) chose its cut and starting positions, from which r²SCAN relaxed it. A reconstruction may have been missed, and no other thickness was tried.", "The values leave out spin–orbit coupling.", "The remaining notes are on the crystal's structure and ground state.", "A partly filled 5f shell has several states in r²SCAN, and a calculation can end in one that is up to 0.1 eV per atom above the lowest, with another gap and another ranking of the magnetic orders. In our tests, r²SCAN's volumes for metals with moments on plutonium ran from 6% too small to 10% too large.", "The ground state's moments on plutonium are the spins alone, without the orbital moments that spin–orbit coupling brings. The real moments on plutonium, and their order, may be quite different, and in many such metals they vanish.", "DFT can miss strong correlation in the 5f bands of plutonium, so the real states at the Fermi level may be quite different.", "r²SCAN can give a metal moments that are too large, or that the real one lacks, and can choose the wrong order."], "structure": {"cell": {"a": 7.391, "b": 9.452, "c": 3.545}, "sites": [["Pu", "4i", 0, 0.1993, 0], ["Os", "4g", 0.3148, 0, 0], ["B", "4h", 0.124, 0, 0.5], ["B", "4j", 0, 0.4081, 0.5], ["B", "8q", 0.2207, 0.3421, 0.5]], "relaxed_in": "r²SCAN", "starting_structure": "a calculated one from the Materials Project", "slab": {"atoms": 72, "thickness_A": 13.5, "surface_cell": {"a": 6.0, "b": 9.29, "gamma": 81.0}}}, "values": {"surface_energy_J_per_m2": 2.31, "work_function_eV": 4.01, "tensile_surface_stress_averaged_over_directions_N_per_m": 2.8, "outer_atoms_move_out_from_slab_middle_A": {"B": -0.17}, "moment_within_spheres_of_topmost_atoms_μB": {"Pu": 4.41}, "their_moment_within_spheres_in_the_crystal_μB": {"Pu": 4.29}}, "ground_state": {"method": "r²SCAN", "program": "dft", "energy_above_hull_meV_per_atom": 0, "magnetic_order": "antiferromagnetic"}, "run_times": {"this_property": ["The learned potential PET-OMat, first guess at the structure, which DFT may not use (24 atoms): 8 s on 4 vCPUs (Intel Xeon).", "The learned potential PET-OMat, screening and relaxations of candidate slabs, 4 runs: from 52 s (at most 96 atoms, 1 face) to 3.0 min (at most 96 atoms, 9 faces) on 16 vCPUs (AMD EPYC), summing to 7.7 min.", "r²SCAN relaxation in a fixed cell, 3 runs (spin-polarised, cell with vacuum): from 8.2 min (48 atoms, 42 k-points, 7 steps) to 2.8 h (72 atoms, 28 k-points, 7 steps) on 16 vCPUs (Intel Xeon), summing to 3.2 h.", "r²SCAN single point, 6 runs (spin-polarised): from 2.4 min (24 atoms, 960 k-points) to 2.8 h (72 atoms, 60 k-points, cell with vacuum) on 16 vCPUs (Intel Xeon), summing to 3.5 h.", "Together these used 109 vCPU-hours.", "These runs were for 3 cuts of its faces together."]}}